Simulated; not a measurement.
{"formula": "Ag2InGaO4", "space_group": "P-3m1", "property": "point defect", "of": {"defect": "In vacancy"}, "method": {"name": "HSE06 supercell at one k-point, with the atoms held where r²SCAN left them after a search in PBEsol, and corrected for its size", "program": "VASP 6.6.1, with our DFT code for the band gap and the permittivities, and pydefect 0.10.1 for the correction", "known_error": "This sort of defect wasn't checked systematically, but donors' levels deeper than 0.1 eV were 0.3 eV from measured ones on average, and anion vacancies' 0.5 eV; it binds localised holes less deeply than our study in r²SCAN, by up to 2 eV in the widest gaps."}, "notes": ["Charges from +1 to −3 were calculated, in a supercell of 96 atoms whose images lie 10.8 Å apart. There, at one mean-value k-point, away from Γ, VASP relaxed 28 defect structures with PBEsol, and then, with r²SCAN, the best at each charge that the defect held. A relaxation stops, often at its first step in the second functional, once it is predicted to gain under 4 meV more in the first or 8 meV in the second, and that gain is counted. One that runs out of steps may have up to 50 meV left. The size correction (after Kumagai and Oba) uses a static permittivity of 7.8 to 11.2 by axis.", "At a charge of −1 or above, the vacancy's holes can bond the anions around it in many ways. So further starting structures brought those anions together, or moved one towards the empty site. The most promising new structures, if any, were also relaxed in r²SCAN, and count where it finds them clearly lower. A still lower one isn't ruled out.", "Only the nearest neighbours are listed, so longer bonds may be left out.", "The remaining notes are on the crystal's structure and ground state.", "r²SCAN puts Cu's and Ag's filled d levels too high, so such a compound's gap is typically 0.8 to 1.5 eV too narrow, and can close."], "caution": "Some of these results are doubtful; see the notes after them.", "values": {"host_band_gap_eV": 1.75, "stable_charges": null, "transition_levels": [{"charges": "+1/-1", "above_valence_band_eV": null, "below_conduction_band_eV": null}, {"charges": "-1/-2", "above_valence_band_eV": 0.71, "below_conduction_band_eV": 1.04}, {"charges": "-2/-3", "above_valence_band_eV": 1.1, "below_conduction_band_eV": 0.65}]}, "structure": {"cell": {"a": 3.129, "c": 12.581}, "sites": [["Ag", "2d", "1/3", "2/3", 0.2575], ["In", "1a", 0, 0, 0], ["Ga", "1b", 0, 0, 0.5], ["O", "2d", "1/3", "2/3", 0.0915], ["O", "2d", "1/3", "2/3", 0.4242]], "relaxed_in": "r²SCAN", "starting_structure": "a calculated one from the Open Quantum Materials Database"}, "ground_state": {"method": "r²SCAN", "program": "our DFT code", "energy_above_hull_meV_per_atom": 49, "magnetic_order": "none"}, "notes_on_the_results": {"notes": ["VASP then ran HSE06 on five of the defect's structures and on the perfect cell, with the atoms held. Those are the states that were stable in r²SCAN or might become so, and the hybrid hasn't tested any other charge. The valence-band top is the perfect cell's highest level, moved by r²SCAN's step from its k-point to the true top, and the gap of 1.8 eV is HSE06's by our DFT code.", "As the Fermi level rises through the gap, the defect's charge seems to go from +1 to −1, then −2, then −3. (+1/−1) isn't settled: at a charge of 0, its hole might trap itself in so polar a crystal, and no distortion that would trap it was calculated. Whatever that state's energy, the charges +1 and −1 cross 0.55 eV above the valence-band top and 1.20 eV below the conduction-band bottom, so the acceptor level is at least that deep. The charge of +1 may not be stable at all, since the state at a charge of 0 may lie lower. (−1/−2) lies 0.71 eV above the valence-band top and 1.04 eV below the conduction-band bottom. (−2/−3) lies 1.10 eV above the valence-band top and 0.65 eV below the conduction-band bottom.", "Counting from the valence-band top, the study from r²SCAN's energies, in the same gap, has (+1/−2) unsettled at 0.47 eV; (−2/−3) at 1.11 eV. That study's energy at a charge of −2 isn't plain r²SCAN's, whose self-interaction tends to spread a carrier. The trapped hole's energy is taken from its orbital, as calculated in the same structure without that carrier.", "At a charge of −3, its 6 nearest O (at first 2.14 Å away) move about 0.15 Å outwards. At a charge of −2, with one unpaired electron and 55% of the atoms' spin on one O, its 6 nearest O (at first 2.14 Å away) move about 0.15 Å outwards. At a charge of −1, its 6 nearest O (at first 2.14 Å away) move by up to 0.2 Å outwards and 0.4 Å inwards, and two O have formed a bond of 1.54 Å. At a charge of +1, one O atom nearby moves 1.8 Å, into the empty site, and then has 2 O at 1.48 Å.", "At a charge of +1, HSE06 leaves a force of 1.5 eV/Å, net of any in the perfect cell, on an atom, so that state might gain up to some tenths of an eV by relaxing. With self-interaction taken out, the study in r²SCAN traps a hole 1.11 eV from the valence-band top, at a charge of −2. Methods can differ by half an eV or more on such a carrier, even on one structure.", "These further numbers aren't settled. Another state at a charge of −2 isn't counted, since a carrier has a wide orbital, which in so small a cell gains too much by exchange with itself. If it is counted, then by HSE06's own states, at +1, −1, −2 and −3, (−1/−2) lies 0.71 eV above the valence-band top, and (−2/−3) lies 0.65 eV below the conduction-band bottom. The energy of so spread a hole depends on the cell. At its one k-point, the perfect crystal's highest filled level lies 0.02 eV below the valence-band top, and the hole gains up to 0.10 eV by exchange with itself.", "The study in r²SCAN has these doubts, which the hybrid hasn't tested. With the Fermi level at the valence-band top, Ga on In's site and a distant vacancy of Ga together cost 0.6 eV less, so there this vacancy may turn into such a pair. With the Fermi level at the valence-band top, Ag on In's site and a distant vacancy of Ag together cost 2.6 eV less, so there this vacancy may turn into such a pair."]}, "run_times": {"this_property": ["Our DFT code, r²SCAN single point (8 atoms, 144 k-points): 5 s on 4 vCPUs (Intel Xeon 6975P-C).", "Our DFT code, HSE06 single point with band energies (8 atoms, 225 k-points, bands at 2 k-points): 49 s on 16 vCPUs (AMD EPYC).", "Our DFT code, r²SCAN single point with band energies (8 atoms, 225 k-points, bands at 4 k-points): 5 s on 4 vCPUs (Intel Xeon).", "Our DFT code, r²SCAN DFPT Γ-point phonons, permittivity and Born charges with their ground state (8 atoms, 225 k-points, further k-points of its own for the field's response): 2.6 min on 4 vCPUs (Intel Xeon Platinum 8488C).", "pydefect, finite-size charge corrections, 40 runs: 2 to 6 s each on 4 vCPUs, summing to 1.8 min.", "Its runs, timed or not, include those on the perfect crystal, and the semilocal search for the defect's structures."]}}